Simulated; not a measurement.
{"formula": "Ag8SiS6", "space_group": "Pna2_1", "property": "relaxed structure and ground state", "method": {"name": "vdW-DF2", "program": "VASP 6.6.1", "in_general": "The crystal is relaxed with density functional theory in VASP, a plane-wave PAW code, using vdW-DF2, a nonlocal van der Waals functional, with spin. DFT starts from a learned potential's guess (PET-MAD or PET-OMat) where that lies near the starting structure, and from the starting structure too where the guess goes far. A few collinear magnetic orders are tried wherever a moment survives, and the relaxation keeps the starting symmetry unless such an order lowers it. All this is at 0 K, for perfectly ordered crystals, without zero-point energy, spin–orbit coupling or a Hubbard U. VASP gives the energies, forces and stresses, and our own optimiser moves the atoms and the cell, with the stress corrected for the finite cutoff."}, "values": {"volume_Å3_per_atom": 23.04, "density_g_per_cm3": 5.2, "formation_energy_eV_per_atom": -0.274, "band_gap_eV": 0.58, "least_direct_gap_eV": 0.58, "magnetic_order": "none"}, "structure": {"cell": {"a": 15.795, "b": 7.885, "c": 11.102}, "sites": [["Ag", "4a", 0.013, 0.0195, 0], ["Ag", "4a", 0.0643, 0.241, 0.2155], ["Ag", "4a", 0.0658, 0.5518, 0.9211], ["Ag", "4a", 0.0961, 0.6394, 0.568], ["Ag", "4a", 0.1267, 0.2768, 0.7514], ["Ag", "4a", 0.2303, 0.9822, 0.9645], ["Ag", "4a", 0.2387, 0.8884, 0.6017], ["Ag", "4a", 0.2382, 0.621, 0.8103], ["Si", "4a", 0.1222, 0.7449, 0.2371], ["S", "4a", 0.0118, 0.7362, 0.1199], ["S", "4a", 0.1126, 0.8015, 0.7622], ["S", "4a", 0.1165, 0.5204, 0.3549], ["S", "4a", 0.1302, 0.2514, -0.01], ["S", "4a", 0.1233, 0.9722, 0.3508], ["S", "4a", 0.2353, 0.7303, 0.1254]], "relaxed_in": "vdW-DF2", "starting_structure": "a measured one from the Crystallography Open Database", "before_relaxation": {"space_group": "Pna2_1", "cell": {"a": 15.024, "b": 7.428, "c": 10.533}, "sites": [["Ag", "4a", 0.0158, 0.0078, 0], ["Ag", "4a", 0.0637, 0.2269, 0.2363], ["Ag", "4a", 0.0714, 0.5629, 0.9174], ["Ag", "4a", 0.0784, 0.5937, 0.5898], ["Ag", "4a", 0.1269, 0.2193, 0.7771], ["Ag", "4a", 0.2237, 0.9933, 0.9751], ["Ag", "4a", 0.2279, 0.8862, 0.5801], ["Ag", "4a", 0.2399, 0.6138, 0.7905], ["Si", "4a", 0.1235, 0.7294, 0.2498], ["S", "4a", 0.01, 0.7291, 0.1302], ["S", "4a", 0.114, 0.811, 0.7609], ["S", "4a", 0.1222, 0.4943, 0.3654], ["S", "4a", 0.1227, 0.2663, 0.0009], ["S", "4a", 0.1277, 0.9569, 0.3667], ["S", "4a", 0.2358, 0.7335, 0.1281]]}}, "measured": ["Measured at an unlisted temperature: a = 15.024 Å, b = 7.428 Å and c = 10.533 Å (Zeitschrift für Naturforschung B 32, 373, 1977; COD 7209375). The relaxed volume is 17.6% larger. In the measured cell, the relaxed fractional coordinates put the farthest atom 0.47 Å from its measured place. One Ag atom's 2 nearest Ag in the measured crystal lie at a mean of 3.09 Å, and in the relaxed one the same atoms lie at a mean of 3.58 Å. One Ag atom's 3 nearest S in the measured crystal lie at a mean of 2.60 Å, and in the relaxed one the same atoms lie at a mean of 2.85 Å. Either the calculation or the measurement may be at fault, since published coordinates are often much less sure than the cell."], "notes_on_the_results": {"notes": ["Relaxed Ag₈SiS₆: space group Pna2_1, 60 atoms in the primitive cell, 23.04 Å³ per atom, 5.20 g/cm³", "Neighbours: Ag1 and Ag5 have 3 S at 2.60 to 2.72 Å and 2 Ag at 3.03 to 3.30 Å [AgS₃, with angles of 109 to 129°]. Ag2 has 4 S at 2.71 to 2.86 Å and 5 Ag at 3.07 to 3.55 Å [AgS₄ tetrahedron, angles 98 to 123°]. Ag3 has 4 S at 2.69 to 3.03 Å and 4 Ag at 3.03 to 3.48 Å. Ag4 has 2 S at 2.52 and 2.57 Å (164° apart) and 5 Ag at 3.01 to 3.39 Å. Ag6 has 4 S (3 at 2.66 to 2.72 and 1 at 3.24 Å) and 2 Ag at 3.22 and 3.33 Å [AgS₄ tetrahedron, uneven bonds, angles 95 to 123°]. Ag7 has 4 S (3 at 2.64 to 2.76 and 1 at 3.39 Å) and 2 Ag at 3.01 and 3.13 Å [AgS₄, with angles of 88 to 140°; 1 more S at 3.77 Å]. Ag8 has 2 S at 2.50 and 2.52 Å (172° apart) and 6 Ag at 3.04 to 3.51 Å. Si has 4 S (2 at 2.18, 1 at 2.19 and 1 at 2.20 Å) [SiS₄ tetrahedron]. S1 and S6 have 1 Si at 2.18 Å and 3 Ag at 2.60 to 2.78 Å. S2 has 6 Ag (5 at 2.50 to 2.86 and 1 at 3.24 Å). S3 has 1 Si at 2.20 Å and 4 Ag at 2.57 to 3.03 Å. S4 has 6 Ag at 2.61 to 2.71 Å. S5 has 1 Si at 2.19 Å and 4 Ag (3 at 2.52 to 2.76 and 1 at 3.39 Å). The shortest Ag–Si distance is 3.78 Å.", "DFT ends in this structure both from the starting structure and from a learned potential's guess.", "Formation energy: −0.274 eV per atom, from fcc Ag (space group Fm-3m), Si (space group Fd-3m) and orthorhombic S₈ (space group Fddd).", "Magnetism: no moments survive from a start with parallel spins.", "Band gap (vdW-DF2): 0.58 eV, direct, at Γ."]}, "run_times": {"this_calculation": ["The learned potential PET-MAD, first guess at the structure, which DFT may not use (60 atoms): 17 s on 4 vCPUs (Intel Xeon).", "VASP, vdW-DF2 single point, 5 runs (60 atoms): from 13 min (4 k-points, spin-polarised, light settings) to 66 min (32 k-points) on 32 vCPUs, summing to 3.2 h.", "The learned potential PET-OMat, finite-difference Hessian to precondition DFT's relaxation, 3 runs (60 atoms): 22 to 32 s each on 4 vCPUs (AMD EPYC), summing to 77 s.", "VASP, vdW-DF2 relaxation, 3 runs (60 atoms): from 46 min (4 k-points, 3 steps) to 4.9 h (4 k-points, 19 steps) on 32 vCPUs, summing to 7.6 h.", "VASP, vdW-DF2 single point with band energies (60 atoms, 16 k-points, bands at 46 k-points): 2.1 h on 32 vCPUs (AMD EPYC).", "Together these used 413 vCPU-hours."]}}